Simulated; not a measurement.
{"formula": "BiAuTe2", "space_group": "R-3m", "property": "Bader charges", "method": {"name": "r²SCAN+rVV10, with Bader's analysis of the density", "program": "our DFT code", "known_error": "In our tests on over 100 crystals, our DFT code's and VASP's mean charges of an element differed by 0.01 e in the median, and by about 0.3 e at most, in perchlorates, where our DFT code's match a calculation with all the electrons."}, "notes": ["A Bader charge is not an oxidation state: in a salt it's usually smaller, and in an alloy it also counts how the atoms share the space.", "Our own script averages the atoms' charges, and gives any maximum of the density on a bond between two like atoms of a non-metal or metalloid to those atoms.", "The values leave out spin–orbit coupling.", "The remaining notes are on the crystal's structure and ground state.", "The ground state's two gaps alone don't show whether spin–orbit coupling has inverted the bands.", "Without spin–orbit coupling, the gap in r²SCAN+rVV10 of a compound of Pb, Bi or Po can be far wider than the real one, as it is in PbTe and Bi₂Te₃.", "With spin–orbit coupling a gap in r²SCAN+rVV10 is usually too narrow, unless the bands are inverted, so it needn't be nearer the real one than the gap without."], "values": {"mean_charges_e": {"Bi": 0.86, "Au": -0.14, "Te": -0.36}, "mean_basin_volumes_Å3": {"Bi": 26.9, "Au": 42.9, "Te": 41.5}}, "structure": {"cell": {"a": 4.568, "c": 25.364}, "sites": [["Bi", "3a", 0, 0, 0], ["Au", "3b", 0, 0, 0.5], ["Te", "6c", 0, 0, 0.3995]], "relaxed_in": "r²SCAN+rVV10", "starting_structure": "a calculated one from the Alexandria database"}, "ground_state": {"method": "r²SCAN+rVV10", "program": "our DFT code", "energy_above_hull_meV_per_atom": 196, "magnetic_order": "none"}, "notes_on_the_results": {"notes": ["The remaining notes are on the crystal's structure and ground state.", "Another structure of this formula, one built by analogy in space group R-3m too but with its atoms arranged differently, lies 98 meV per atom below the crystal."]}, "run_times": {"this_property": ["Our DFT code, r²SCAN+rVV10 single point with Bader charges (4 atoms, 256 k-points): 16 s on 4 vCPUs (Intel Xeon)."]}}